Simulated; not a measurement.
{"title": "Hydrogen transfer between ligands, on hydroxylated β-Ga₂O₃(010), with 5.8 terminal OH and 5.8 bridging OH per nm²: first GaMe₃ binds at O–H and loses Me as CH₄; and in this step one grafted Me takes a hydrogen from another and leaves as CH₄", "sort": "hydrogen transfer between ligands", "process": "Steps of this sort occur in a precursor's thermal decomposition, as in chemical vapour deposition. These molecules and this surface are one of many combinations that were calculated for comparison, and need not be a working process.", "equation": "O–GaMe₂* → O–Ga(CH₂)* + CH₄", "notation": "A star marks what is bound to the surface. The atoms before a grafted atom count the surface's hydrogens that its ligands have taken, and it may be bonded to more. Me is methyl.", "surface": "hydroxylated β-Ga₂O₃(010), with 5.8 terminal OH and 5.8 bridging OH per nm², carrying the product of O–H* + GaMe₃ → O–GaMe₂* + CH₄. Its Ga atom is bonded to one O and one OH of the face's own", "molecules": ["GaMe₃, trimethylgallium (TMGa)", "CH₄, methane"], "series": [{"series": "on several surfaces: first GaMe₃ binds at X–H and loses Me as CH₄; and in this step one grafted Me takes a hydrogen from another and leaves as CH₄", "what_changes": "the surface", "here": "hydroxylated β-Ga₂O₃(010), with 5.8 terminal OH and 5.8 bridging OH per nm²"}], "method": {"slab": "The slab was cut from the bulk crystal, with 6 planes, of which the lowest 2 are held. Water was split on it, at places that were sought with the learned potential PET-MAD and ranked in r²SCAN+rVV10. Its back has the same ending, which is held too. The cell has r²SCAN+rVV10's own lattice constants. For this record DFT relaxed all but the 64 held atoms of the slab's 176 (Ga₄₉C₂H₃₇O₈₈), in a periodic cell of 11.59 by 12.21 Å at 104° (1.37 nm²) that is 27.5 Å high.", "dft": "Plane-wave PAW DFT in our DFT code, with a cutoff of 540 eV (around which the plane waves fade out), the Γ point alone, Gaussian smearing of 0.01 eV and a dipole correction. Each gas is one molecule in a box, at the same cutoff. Structures were converged on r²SCAN+rVV10's own forces, to 0.03 eV/Å unless a doubt says otherwise, by our optimiser, in which a learned potential only chooses the next point. Each energy is then a single point with a search for lower electronic states, magnetic ones included. The values in HSE06-D3(BJ), rev-vdW-DF2 and RPBE are such single points on r²SCAN+rVV10's structures, and not those methods' own minima or saddles. RPBE has no dispersion term, so can put a state that dispersion binds, as it does a large adsorbed molecule, far too high.", "search": "Paths were searched with the potential PET-MAD (PET-MAD-S 1.6, learned from r²SCAN without spin), with D3(BJ) added. From 2 choices of reacting atoms it relaxed 198 poses with the bonds half made, tried to climb from 12 of them to saddles, and drove the bonds from 20 other starts, and found 3 paths, repeats included. A second learned potential made 131 further searches for saddles. The path that is given began as the second potential's proposal. 5 of the lowest paths were then tried in DFT. The record gives one that runs downhill from the gas if there is one, and otherwise the lowest, preferring those without side reactions. Each saddle has a negative curvature in DFT, and was followed down on both sides. A lower path, or another reaction altogether, may exist.", "zero_point_terms": "They are harmonic, from the vibrations of 15 atoms at and around the reacting bonds, with all the others held. Each is for r²SCAN+rVV10's own states, and needn't suit a method whose value is between others.", "warnings": "The optimiser's points go through the program's interface for dynamics, which can warn of a trajectory's energy whenever the search jumps to an unrelated structure. A real change of electronic state at a given structure shows against its single point, and is then listed as a doubt."}, "known_errors": ["This sort of step hasn't been checked against measurements. Where 17 of our saddles' energies from the gas were set against experiments, mostly for small molecules on silicon and metals, r²SCAN+rVV10 was off by 0.38 eV on average (70% of their mean size), and too low in 16. On the same structures the error was 0.30 eV (55%) in rev-vdW-DF2, 0.28 eV (51%) in RPBE.", "In 97 random steps of this kind, searched with one potential, a second search with twice the tries found a path more than 0.1 eV lower, or one with no barrier, in 16, where barriers averaged 0.9 eV. Three slower ones hadn't ended, and neither search can find a mechanism that wasn't among its routes.", "On our structures, mostly of non-metals, VASP's single points repeated 133 of r²SCAN+rVV10's barriers to 0.008 eV on average (1% of their mean size), and 159 reaction energies to 0.012 eV (1%). A finer k-mesh moved such values by under 0.01 eV on average (under 1%), and by 0.17 eV at most.", "Energies are electronic ones, extrapolated to no smearing, with no zero-point, thermal or entropy terms and no spin–orbit coupling. They hold for this slab and coverage, and the slab's size wasn't varied for this case."], "doubts": ["Some of these results are doubtful; see the notes after them."], "reacting_bonds": {"site_and_mechanism": "from a CH₃ bonded to one Ga", "bonds_to_form": ["H174–C169"], "bonds_to_break": ["C173–H174", "Ga168–C169"]}, "outcome": "Two saddles were found on the path.", "values": [{"quantity": "barrier", "definition": "The energy of saddle 2 less that of the surface before the step. It's the path's largest rise from a minimum to a later saddle. The path itself starts 0.17 eV above the latter, and no barrier between those two was calculated.", "eV": {"r²SCAN+rVV10": 2.74, "HSE06-D3(BJ)": 2.86, "rev-vdW-DF2": 2.5, "RPBE": 2.55}, "agreement": "The slab's 3 methods with dispersion span 0.36 eV, or 13% of r²SCAN+rVV10's value.", "zero_point_term_to_add_eV": {"r²SCAN+rVV10": -0.16}}, {"quantity": "reverse barrier", "definition": "The energy of saddle 2 less that of the path's end. It's the largest such rise on the way back from the path's end.", "eV": {"r²SCAN+rVV10": 2.62, "HSE06-D3(BJ)": 2.72, "rev-vdW-DF2": 2.57, "RPBE": 2.81}, "agreement": "The slab's 3 methods with dispersion span 0.15 eV, or 6% of r²SCAN+rVV10's value.", "zero_point_term_to_add_eV": {"r²SCAN+rVV10": -0.16}}, {"quantity": "reaction energy", "definition": "The energy of the products apart less that of the surface before the step. It's negative where the step releases energy. The surface after was relaxed from this path's end, and may not be in its lowest form.", "eV": {"r²SCAN+rVV10": 0.23, "HSE06-D3(BJ)": 0.26, "rev-vdW-DF2": 0.03, "RPBE": -0.32}, "agreement": "The slab's 3 methods with dispersion agree on the sign, and span 0.23 eV, or 100% of r²SCAN+rVV10's value. RPBE, without dispersion, has the opposite sign to r²SCAN+rVV10.", "zero_point_term_to_add_eV": {"r²SCAN+rVV10": -0.03}}, {"quantity": "reaction energy before anything leaves", "definition": "The energy of the path's end less that of the surface before the step.", "eV": {"r²SCAN+rVV10": 0.12, "HSE06-D3(BJ)": 0.13, "rev-vdW-DF2": -0.07, "RPBE": -0.27}, "agreement": "The slab's 3 methods with dispersion disagree on the sign, and span 0.20 eV, or 167% of r²SCAN+rVV10's value. RPBE, without dispersion, has the opposite sign to r²SCAN+rVV10.", "zero_point_term_to_add_eV": {"r²SCAN+rVV10": 0.0}}, {"quantity": "desorption energy of what leaves", "definition": "The energy of the products apart less that of the path's end. It includes the surface's relaxation afterwards, and no barrier to it was searched for.", "eV": {"r²SCAN+rVV10": 0.11, "HSE06-D3(BJ)": 0.13, "rev-vdW-DF2": 0.1, "RPBE": -0.06}, "agreement": "The slab's 3 methods with dispersion agree on the sign, and span 0.03 eV, or 27% of r²SCAN+rVV10's value. RPBE, without dispersion, has the opposite sign to r²SCAN+rVV10.", "zero_point_term_to_add_eV": {"r²SCAN+rVV10": -0.03}}], "rate_constants": {"about": "log₁₀ of rates in s⁻¹ over one saddle at one site, by harmonic transition-state theory. Each takes its method's energies, and r²SCAN+rVV10's quantum vibrations of the atoms that the zero-point terms cover, with those under 50 cm⁻¹ raised to that. The spread is that of the methods with dispersion. It isn't the whole error, since tunnelling, other paths, anharmonic motion and the other atoms' entropy are left out. None is given where a barrier is too low for the theory, or from a molecule that the method binds by under 3kT. They haven't been checked against measurements, and aren't rates of growth or etching.", "tables": [{"of": "From the surface before the step over saddle 2.", "rates": [{"celsius": 100, "log10_per_second": {"r²SCAN+rVV10": -22.2, "HSE06-D3(BJ)": -23.7, "rev-vdW-DF2": -19.0, "RPBE": -19.5}, "spread_in_decades": 4.7}, {"celsius": 200, "log10_per_second": {"r²SCAN+rVV10": -14.7, "HSE06-D3(BJ)": -16.0, "rev-vdW-DF2": -12.2, "RPBE": -12.6}, "spread_in_decades": 3.8}, {"celsius": 300, "log10_per_second": {"r²SCAN+rVV10": -9.8, "HSE06-D3(BJ)": -10.9, "rev-vdW-DF2": -7.8, "RPBE": -8.1}, "spread_in_decades": 3.1}, {"celsius": 400, "log10_per_second": {"r²SCAN+rVV10": -6.4, "HSE06-D3(BJ)": -7.3, "rev-vdW-DF2": -4.7, "RPBE": -5.0}, "spread_in_decades": 2.6}]}, {"of": "Backwards from the path's end over saddle 2. The molecule can desorb instead, so this doesn't rank gases by how readily they react.", "rates": [{"celsius": 100, "log10_per_second": {"r²SCAN+rVV10": null, "HSE06-D3(BJ)": -23.4, "rev-vdW-DF2": null, "RPBE": null}}]}]}, "notes": ["A separate search over sites and conformers found no product of this equation alone that lies more than 0.05 eV below this path's."], "states": {"about": "All of these are r²SCAN+rVV10's, unless a key names another method. An atom's number is its place in the cell, and a bonded neighbour is any atom within about 1.3 times the sum of the covalent radii, which at a saddle can be a mere contact. Energies count from the surface before the step, with any arriving gas far away. An imaginary wavenumber is from DFT's curvature along a direction that the optimiser's model gave, so its size is a lower limit. Stiff vibrations are the harmonic ones above 1300 cm⁻¹, of the atoms around the reacting bonds alone. A slab's gap and edges are those of the whole thin slab at its k-points, surface states and underside included, so they aren't the material's own. Where a molecule has no bound empty level, its LUMO is a state of its box. The dipole is the whole cell's, and is positive where its positive end is on top.", "in_order": [{"state": "the surface before the step", "is": "a minimum", "energy_eV": 0.0, "lengths_Å": {"H174–C169": 3.15, "C173–H174": 1.09, "Ga168–C169": 1.96}, "bonded_neighbours_Å": {"Ga168": "O138 1.93, O156 2.00, C169 1.96, C173 1.97", "C169": "H172 1.09, H171 1.09, H170 1.10, Ga168 1.96", "C173": "H176 1.09, H174 1.09, H175 1.09, Ga168 1.97", "H174": "C173 1.09"}, "bader_charges_e": {"Ga168": 1.57, "C169": -0.43, "C173": -0.41, "H174": 0.0}, "gap_eV": {"r²SCAN+rVV10": 3.14, "HSE06-D3(BJ)": 4.09}, "band_edges_from_the_vacuum_eV": {"r²SCAN+rVV10": {"highest_filled": -6.5, "lowest_empty": -3.36}, "HSE06-D3(BJ)": {"highest_filled": -7.09, "lowest_empty": -3.0}}, "dipole_e_Å": 0.03}, {"state": "the path's start", "is": "a minimum", "energy_eV": 0.17, "lengths_Å": {"H174–C169": 3.16, "C173–H174": 1.09, "Ga168–C169": 1.96}}, {"state": "saddle 1", "is": "a saddle", "energy_eV": 1.04, "lengths_Å": {"H174–C169": 2.94, "C173–H174": 1.09, "Ga168–C169": 2.41}, "angles_deg": {"C173–H174–C169": 90, "Ga168–C169–H174": 56}, "imaginary_wavenumber_per_cm": 131, "bonded_neighbours_Å": {"Ga168": "O138 1.82, O156 1.95, C173 1.94, C169 2.41", "C169": "H171 1.09, H172 1.10, H170 1.10, Ga127 2.11, Ga168 2.41", "C173": "H176 1.09, H174 1.09, H175 1.09, Ga168 1.94", "H174": "C173 1.09"}, "bader_charges_e": {"Ga168": 1.69, "C169": -0.51, "C173": -0.36, "H174": 0.01}, "gap_eV": {"r²SCAN+rVV10": 3.09, "HSE06-D3(BJ)": 4.05}, "dipole_e_Å": 0.24, "other_bonds_since_the_reactants": "Ga127–C169 formed"}, {"state": "intermediate 1", "is": "a minimum", "energy_eV": 0.11, "lengths_Å": {"H174–C169": 2.96, "C173–H174": 1.09, "Ga168–C169": 3.2}, "other_bonds_since_the_reactants": "Ga127–C169, H149–O155 and O154–Ga168 formed, and O137–H149 parted"}, {"state": "saddle 2", "is": "a saddle", "energy_eV": 2.74, "lengths_Å": {"H174–C169": 1.22, "C173–H174": 1.7, "Ga168–C169": 3.34}, "angles_deg": {"C173–H174–C169": 159, "Ga168–C169–H174": 44}, "imaginary_wavenumber_per_cm": 374, "bonded_neighbours_Å": {"Ga168": "C173 1.87, O138 1.95, O156 1.96, O154 1.98", "C169": "H171 1.08, H172 1.09, H170 1.09, H174 1.22, Ga127 2.44", "C173": "H175 1.09, H176 1.09, Ga168 1.87", "H174": "C169 1.22"}, "bader_charges_e": {"Ga168": 1.61, "C169": -0.28, "C173": -0.71, "H174": 0.24}, "gap_eV": {"r²SCAN+rVV10": 0.19, "HSE06-D3(BJ)": 0.54}, "dipole_e_Å": -0.25, "other_bonds_since_the_reactants": "Ga127–C169, H149–O155 and O154–Ga168 formed, and O137–H149 parted"}, {"state": "the path's end", "is": "a minimum", "energy_eV": 0.12, "lengths_Å": {"H174–C169": 1.09, "C173–H174": 3.44, "Ga168–C169": 5.38}, "bonded_neighbours_Å": {"Ga168": "O138 1.83, O156 1.96, O154 1.98, C173 1.92", "C169": "H174 1.09, H171 1.09, H170 1.09, H172 1.09", "C173": "H176 1.09, H175 1.09, Ga168 1.92, Ga127 2.04", "H174": "C169 1.09"}, "bader_charges_e": {"Ga168": 1.66, "C169": 0.01, "C173": -0.75, "H174": -0.02}, "gap_eV": {"r²SCAN+rVV10": 2.96, "HSE06-D3(BJ)": 3.88}, "dipole_e_Å": 0.18, "other_bonds_since_the_reactants": "Ga127–C173, H149–O155 and O154–Ga168 formed, and O137–H149 parted"}, {"state": "the surface after the step", "is": "a minimum", "stiff_vibrations_per_cm": [1388, 1394, 2981, 3041, 3102, 3791], "bonded_neighbours_Å": {"Ga168": "O138 1.83, O156 1.96, O154 1.98, C173 1.92", "C173": "H176 1.09, H175 1.09, Ga168 1.92, Ga127 2.04"}, "bader_charges_e": {"Ga168": 1.66, "C173": -0.75}, "gap_eV": {"r²SCAN+rVV10": 2.97, "HSE06-D3(BJ)": 3.89}, "band_edges_from_the_vacuum_eV": {"r²SCAN+rVV10": {"highest_filled": -6.11, "lowest_empty": -3.14}, "HSE06-D3(BJ)": {"highest_filled": -6.65, "lowest_empty": -2.76}}, "dipole_e_Å": 0.22, "other_bonds_since_the_reactants": "Ga127–C173, H149–O155 and O154–Ga168 formed, and O137–H149 parted"}, {"state": "the leaving gas", "is": "a molecule of CH₄", "lengths_Å": {"H174–C169": 1.09}, "bonded_neighbours_Å": {"C169": "H174 1.09, H170 1.09, H172 1.09, H171 1.09", "H174": "C169 1.09"}, "bader_charges_e": {"C169": 0.02, "H174": -0.01}, "homo_lumo_gap_eV": {"r²SCAN+rVV10": 9.74, "HSE06-D3(BJ)": 10.18}}]}, "structures": {"about": "Positions in Å of the reacting groups and the atoms that hold them, with the vacuum along +z. The slab is periodic in its plane, so two bonded atoms may be printed a cell apart. The minima and saddles are r²SCAN+rVV10's.", "the path's start": "Ga127 -6.10 7.84 15.53; O138 -2.92 5.88 15.75; O154 -1.15 4.14 16.82; O156 -1.22 7.68 17.18; Ga168 -2.92 6.64 17.54; C169 -4.20 8.04 18.02; H170 -3.69 8.67 18.76; H171 -5.05 7.58 18.53; H172 -4.59 8.73 17.27; C173 -2.70 5.29 18.94; H174 -3.18 5.67 19.84; H175 -3.17 4.35 18.68; H176 -1.65 5.08 19.15", "saddle 1": "Ga127 -5.90 7.83 15.83; O138 -3.00 5.93 15.61; O154 -1.67 4.40 17.03; O156 -1.37 7.67 17.10; Ga168 -2.92 6.52 17.33; C169 -4.75 8.08 17.58; H170 -3.73 8.44 17.79; H171 -5.10 7.46 18.41; H172 -5.27 9.04 17.71; C173 -3.18 5.86 19.14; H174 -3.46 6.67 19.81; H175 -3.98 5.12 19.14; H176 -2.26 5.39 19.48", "saddle 2": "Ga127 -6.03 7.87 15.64; O138 -2.85 5.90 15.77; O154 -1.66 4.17 17.14; O156 -0.94 7.58 17.17; Ga168 -2.10 6.05 17.57; C169 -4.84 7.95 17.76; H170 -4.21 7.94 16.87; H171 -5.58 7.15 17.84; H172 -5.23 8.93 18.01; C173 -2.86 6.46 19.22; H174 -4.01 7.52 18.54; H175 -3.44 5.67 19.70; H176 -2.15 6.92 19.91", "the path's end": "Ga127 -5.82 7.83 15.84; O138 -2.82 5.97 15.39; O154 -2.78 4.67 17.36; O156 -1.40 7.60 17.11; Ga168 -3.09 6.60 17.09; C169 -6.67 9.22 20.14; H170 -6.66 9.75 19.19; H171 -7.16 8.26 20.00; H172 -7.21 9.81 20.88; C173 -4.65 7.64 17.51; H174 -5.65 9.06 20.48; H175 -5.28 7.12 18.23; H176 -4.38 8.61 17.94"}, "notes_on_the_results": {"doubts": ["By intermediate 1, O137–H149 parted too. The equation doesn't show that, and the energies include it.", "Another proposed path, which might be lower, came to nothing in DFT. It reacted in another way first."]}, "run_times": ["search for the lowest product with the learned potential PET-MAD and D3(BJ), 2 runs (176 to 181 atoms): 452 to 780 s each on 16 vCPUs (AMD EPYC).", "first guesses at the step's saddles with the learned potential PET-MAD and D3(BJ), 2 runs (176 to 181 atoms): 525 to 530 s each on 16 vCPUs (AMD EPYC, Intel Xeon).", "relaxations with a learned potential, and not DFT, 2 runs (171 to 176 atoms): 29 to 55 s each on one shared H100.", "checks of the proposed structures with the learned potential PET-MAD and D3(BJ), 3 runs (176 to 181 atoms): 42 to 287 s each on 8 vCPUs (AMD EPYC).", "r²SCAN+rVV10 relaxation in our DFT code, with the learned potential PET-MAD choosing the steps, 10 runs (168 to 176 atoms): 39 to 196 s each on 16 vCPUs (AMD EPYC, Intel Xeon).", "r²SCAN+rVV10 single point in our DFT code, with a search for lower electronic states, 17 runs (168 to 176 atoms): 55 to 1,396 s each on 16 vCPUs (AMD EPYC, Intel Xeon).", "r²SCAN+rVV10 relaxation of a molecule in our DFT code, with the learned potential PET-MAD choosing the steps, 3 runs (5 to 13 atoms): 14 to 44 s each on 8 vCPUs (AMD EPYC).", "r²SCAN+rVV10 single point of a molecule in our DFT code, with a search for lower electronic states, 3 runs (5 to 13 atoms): 15 to 37 s each on 8 vCPUs (AMD EPYC).", "relaxations with the learned potential PET-MAD and D3(BJ) (176 atoms): 204 s on 16 vCPUs (AMD EPYC).", "search for the step's paths with the learned potential PET-MAD and D3(BJ) (176 atoms): 7,556 s on 16 vCPUs (Intel Xeon).", "searches for saddles and their ends with a learned potential, and not DFT, 3 runs (176 atoms): 21 to 416 s each on one shared H100.", "turning groups about their bonds, with no energies: 4 s on 4 vCPUs (AMD EPYC).", "r²SCAN+rVV10 search for saddles and their ends in our DFT code, with the learned potential PET-MAD choosing the steps (176 atoms): 7,105 s on 16 vCPUs (Intel Xeon).", "rev-vdW-DF2 single point of a molecule in our DFT code, with a search for lower electronic states (5 atoms): 10 s on 8 vCPUs (AMD EPYC).", "RPBE single point of a molecule in our DFT code, with a search for lower electronic states (5 atoms): 9 s on 8 vCPUs (AMD EPYC).", "HSE06-D3(BJ) single point of a molecule in our DFT code, with a search for lower electronic states (5 atoms): 15 s on 8 vCPUs (AMD EPYC).", "rev-vdW-DF2 single point in our DFT code, with a search for lower electronic states (176 atoms): 61 s on 16 vCPUs (AMD EPYC).", "RPBE single point in our DFT code, with a search for lower electronic states (176 atoms): 38 s on 16 vCPUs (AMD EPYC).", "HSE06-D3(BJ) single point in our DFT code, with a search for lower electronic states (176 atoms): 17 s on one H200.", "rev-vdW-DF2 single points on 4 structures in our DFT code, with a search for lower electronic states (176 atoms): 355 s on 16 vCPUs (AMD EPYC).", "RPBE single points on 4 structures in our DFT code, with a search for lower electronic states (176 atoms): 408 s on 16 vCPUs (AMD EPYC).", "HSE06-D3(BJ) single points on 4 structures in our DFT code, with a search for lower electronic states (176 atoms): 71 s on one H100.", "r²SCAN+rVV10 force constants by finite differences in our DFT code, 5 runs (171 to 176 atoms): 564 to 986 s each on 16 vCPUs (AMD EPYC).", "r²SCAN+rVV10 force constants by finite differences in our DFT code (5 atoms): 64 s on 8 vCPUs (AMD EPYC)."]}